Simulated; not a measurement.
{"formula": "LiCuPaTe3", "space_group": "Cmcm", "property": "band gap", "method": {"name": "HSE06, without phonons or spin–orbit coupling", "program": "dft", "known_error": "We have no test on such magnets, and in our tests on four magnetic dioxides of actinides HSE06 missed the measured gap by 0.3 eV on average."}, "notes": ["Whether the gap is direct is judged in the zone of the magnetic cell, which is twice as large as the crystal's primitive cell and folds its bands.", "Spin–orbit coupling, which is left out, splits the 5f bands of protactinium, and may change this gap markedly.", "HSE06 with spin–orbit coupling isn't set up here for magnets.", "The remaining notes are on the crystal's structure and ground state.", "Few compounds of Pa have been made, so a missing competing phase is likelier than usual.", "A partly filled 5f shell has several states in r²SCAN, and a calculation can end in one that is up to 0.1 eV per atom above the lowest, with another gap and another ranking of the magnetic orders.", "The ground state's band edges weren't searched for again with spin–orbit coupling, so its gap with that may be too wide. The ground state's two gaps alone don't show whether spin–orbit coupling has inverted the bands.", "r²SCAN+rVV10 can choose the wrong magnetic order, or give one to a crystal that really has none."], "caution": "Some of these results are doubtful; see the notes after them.", "structure": {"cell": {"a": 4.088, "b": 14.542, "c": 11.256}, "sites": [["Li", "4c", 0, 0.1839, 0.25], ["Cu", "4c", 0, 0.5283, 0.25], ["Pa", "4a", 0, 0, 0], ["Te", "4c", 0, 0.9155, 0.25], ["Te", "8f", 0, 0.3542, 0.5747]], "relaxed_in": "r²SCAN+rVV10", "starting_structure": "a calculated one from the Open Quantum Materials Database"}, "values": {"band_gap_eV": 0.91, "gap_type": "direct", "least_direct_gap_eV": 0.91, "band_gap_with_spin_orbit_eV": null}, "ground_state": {"method": "r²SCAN+rVV10", "program": "dft", "energy_above_hull_meV_per_atom": 41, "band_gap_eV": 0.23, "band_gap_with_spin_orbit_eV": 0.19, "magnetic_order": "antiferromagnetic"}, "notes_on_the_results": {"notes": ["HSE06's state is the lower of two that were found with the d or f orbitals filled differently, by 6 meV per atom.", "The remaining notes are on the crystal's structure and ground state.", "The ground state's moments on protactinium are the spins alone, without the orbital moments that spin–orbit coupling brings. The real moments on protactinium, and their order, may be quite different, or they may vanish."]}, "run_times": {"this_property": ["HSE06 single point with band energies, 3 runs (24 atoms, 12 k-points, spin-polarised): from 13 min (bands at 4 k-points) to 20 min (bands at 7 k-points) on 32 vCPUs (Intel Xeon), summing to 49 min.", "PBEsol+U single point, 2 runs (24 atoms, 6 k-points, spin-polarised): 41 s to 5.0 min each on 4 vCPUs (Intel Xeon).", "PBEsol+U search for the lowest filling of the orbitals (24 atoms, 6 k-points, spin-polarised, light settings): 4.4 min on 4 vCPUs (Intel Xeon).", "Together these used 27 vCPU-hours."]}}